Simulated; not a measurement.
{"formula": "MgHfN2", "space_group": "R-3m", "property": "dielectric response", "method": {"name": "r²SCAN perturbation theory, at 0 K", "program": "dft", "known_error": "In our tests against measurements, in r²SCAN, electronic permittivities over 5, in transition metals' compounds, were typically 16% too high (12 crystals), and static ones over 40 were from 6 to 130% too high, the largest worst (8, mostly measured at room temperature)."}, "notes": ["The indices and the reflectance, at normal incidence, hold well below the gap and above the vibrations, and the polarisability is by Clausius and Mossotti's relation. A single permittivity is a mean over directions, and the single index and the reflectance follow from the mean electronic permittivity. The principal indices are listed lowest first, and the birefringence is their spread.", "Tensors have x along a and y in the plane of a and b, and a Born tensor is that of the atom at its site's listed position, with a row for each direction of the field.", "The listed frequencies are harmonic, at Γ and transverse, with each degenerate set given once. Stability away from Γ wasn't calculated.", "The values leave out spin–orbit coupling.", "The remaining notes are on the crystal's structure and ground state.", "The gap in r²SCAN is typically 20 to 30% too narrow, by our tests."], "caution": "Some of these results are doubtful; see the notes after them.", "values": {"static_permittivity": 43.2, "electronic_permittivity": 7.18, "ionic_permittivity": 36.1, "refractive_index": 2.68, "principal_refractive_indices": [2.418, 2.801, 2.801], "birefringence": 0.383, "reflectance_below_the_gap": 0.208, "electronic_polarisability_Å3_per_formula_unit": 7.21, "static_permittivity_tensor": [[53.9, 0, 0], [0, 53.9, 0], [0, 0, 22.0]], "electronic_permittivity_tensor": [[7.84, 0, 0], [0, 7.84, 0], [0, 0, 5.84]], "born_charges_e": [{"site": "Mg", "mean": 2.26, "tensor": [[1.91, 0, 0], [0, 1.91, 0], [0, 0, 2.95]]}, {"site": "Hf", "mean": 5.14, "tensor": [[6.13, 0, 0], [0, 6.13, 0], [0, 0, 3.15]]}, {"site": "N", "mean": -3.7, "tensor": [[-4.02, 0, 0], [0, -4.02, 0], [0, 0, -3.05]]}], "infrared_active_frequencies_cm-1": [156, 300, 341, 420], "permittivity_that_each_adds": [12.3, 18.3, 5.15, 0.22], "other_optical_frequencies_cm-1": [488, 661], "highest_polar_longitudinal_frequency_cm-1": 675}, "structure": {"cell": {"a": 3.182, "c": 15.351}, "sites": [["Mg", "3a", 0, 0, 0], ["Hf", "3b", 0, 0, 0.5], ["N", "6c", 0, 0, 0.2456]], "relaxed_in": "r²SCAN", "starting_structure": "a calculated one from the Alexandria database"}, "ground_state": {"method": "r²SCAN", "program": "dft", "energy_above_hull_meV_per_atom": 13, "magnetic_order": "none"}, "notes_on_the_results": {"notes": ["The k-mesh may be coarse for the vibrations. It wasn't refined further, since a small error in their forces would change the static permittivity by under 4%.", "Of the 36.1 that the ions add to the mean permittivity, 18.3 comes from the vibration at 300 cm⁻¹ (kinetic energy 65% N and 33% Mg), 12.3 from that at 156 cm⁻¹ (56% Mg, 22% N and 22% Hf) and 5.15 from that at 341 cm⁻¹ (58% N and 42% Mg). The polar vibrations' mean frequency, weighted by what each adds and taken over inverse squares, is 218 cm⁻¹.", "The lowest optical vibration's kinetic energy is 56% Mg, 22% N and 22% Hf, and the highest one's 100% N.", "The structure's symmetry forbids piezoelectricity.", "The remaining notes are on the crystal's structure and ground state.", "The crystal lies 13 meV per atom above another structure of this formula, one built by analogy with a form of MgZrN₂, in space group I4_1/amd."]}, "run_times": {"this_property": ["r²SCAN DFPT Γ-point phonons, permittivity and Born charges with their ground state (4 atoms, 432 k-points, further k-points of its own for the field's response): 51 s on 4 vCPUs (AMD EPYC)."]}}